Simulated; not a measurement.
{"formula": "MnAu12Zn3", "space_group": "P-6m2", "property": "altermagnetism and spin splitting", "method": {"name": "r²SCAN", "program": "dft", "known_error": "Its classing of a given order agreed with a second analysis for all 137 antiferromagnets in our tests, so it is as sure as the calculated order and structure."}, "notes": ["These values belong to the calculated collinear order, which may well not be the real one, and another order would have others.", "The values leave out spin–orbit coupling.", "The remaining notes are on the crystal's structure and ground state.", "r²SCAN can give a metal moments that are too large, or that the real one lacks, and can choose the wrong order."], "caution": "The crystal's structure or ground state is in some doubt; see the notes after the results.", "values": {"is_altermagnet": false, "largest_spin_moment_within_a_sphere_μB": 4.39}, "structure": {"cell": {"a": 5.74, "c": 9.381}, "sites": [["Mn", "1a", 0, 0, 0], ["Au", "3j", 0.5024, 0.4976, 0], ["Au", "3k", 0.8305, 0.1695, 0.5], ["Au", "6n", 0.1668, 0.8332, 0.2508], ["Zn", "1d", "1/3", "2/3", 0.5], ["Zn", "2i", "2/3", "1/3", 0.2488]], "relaxed_in": "r²SCAN", "starting_structure": "a calculated one, made by putting other elements into a structure from the Materials Project or the Crystallography Open Database and relaxing it with the learned potential PET-OMat"}, "ground_state": {"method": "r²SCAN", "program": "dft", "energy_above_hull_meV_per_atom": 29, "magnetic_order": "antiferromagnetic"}, "notes_on_the_results": {"notes": ["In the calculated order, spins are opposed in 2/3 of the Mn–Mn pairs at 5.74 Å. The real crystal's pattern can be another.", "It isn't an altermagnet, since a translation takes one spin's atoms to the other's, which makes the two spins' bands the same at every k-point. None of the orders that were searched is one.", "The remaining notes are on the crystal's structure and ground state.", "A non-collinear magnetic order, of which none was calculated, is likely to be lower.", "In its magnetic order, a distortion strains the crystal by up to 0.2%, which is averaged out in the structure that is given."]}}